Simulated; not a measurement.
{"formula": "Pd3Au7", "space_group": "C2/m", "property": "relaxed structure and formation energy", "method": {"name": "r²SCAN", "program": "dft", "known_error": "On alloys and other crystals with few anions or none in our tests, it missed measured formation enthalpies by 0.05 eV per atom and volumes by 1.5% on average. Its competing phases and elements may have used any of our builds. Put on one zero, their energies agreed within 0.13 meV per atom in nine of ten, but about one magnetic run in fifty ended in another state."}, "notes": ["A learned potential took the relaxation's first steps, and DFT finished it. No distortion of lower symmetry was looked for, except any that an order of spins or orbitals brings, so the crystal may be unstable against one.", "The values with spin–orbit coupling rest on a further run, with no atom moved. All the others leave it out.", "The hull is built from a list of measured and predicted phases of these elements, in the same method. Most of those were relaxed by a learned potential and then loosely by DFT, which in a few left the potential's cell as it was.", "In our tests the cohesive energies of 22 transition metals missed by 0.4 eV per atom on average, and a compound carries its elements' errors in proportion.", "The states at the Fermi level are averaged over about 0.1 eV.", "A label such as Pd1 counts that element's sites, in the structure's order.", "The formation energy is relative to fcc Pd (ferromagnetic in r²SCAN, unlike the real metal; the moments lower that metal by about 10 meV per Pd atom) and fcc Au.", "Our list of phases has no other structure of this formula, so none was compared."], "structure": {"cell": {"a": 14.585, "b": 4.098, "c": 5.718, "beta": 102.4}, "sites": [["Pd", "2a", 0, 0, 0], ["Pd", "4i", 0.2001, 0, 0.6028], ["Au", "2c", 0, 0, 0.5], ["Au", "4i", 0.2002, 0, 0.1056], ["Au", "4i", 0.398, 0, 0.6958], ["Au", "4i", 0.4002, 0, 0.1972]], "relaxed_in": "r²SCAN", "before_relaxation": {"source": "a calculated one from the Alexandria database", "space_group": "C2/m", "cell": {"a": 14.717, "b": 4.146, "c": 5.754, "beta": 102.17}, "sites": [["Pd", "2a", 0, 0, 0], ["Pd", "4i", 0.2, 0, 0.6027], ["Au", "2c", 0, 0, 0.5], ["Au", "4i", 0.2001, 0, 0.1057], ["Au", "4i", 0.398, 0, 0.6953], ["Au", "4i", 0.4001, 0, 0.1968]]}}, "values": {"formation_energy_eV_per_atom": -0.096, "energy_above_hull_meV_per_atom": 5, "cohesive_energy_eV_per_atom": 3.72, "band_gap_eV": 0.0, "states_at_fermi_level_per_eV_per_atom": 0.29, "unenhanced_sommerfeld_coefficient_mJ_per_K2_per_mol_of_atoms": 0.68, "density_g_per_cm3": 16.9, "volume_Å3_per_atom": 16.69, "magnetic_order": "none", "formation_energy_with_spin_orbit_eV_per_atom": -0.103, "band_gap_with_spin_orbit_eV": 0.0, "states_at_fermi_level_with_spin_orbit_per_eV_per_atom": 0.3, "dimensions_of_bonding": 3, "is_polar": false, "nearest_neighbours_Å": {"Pd–Au": 2.82, "Au–Au": 2.85}, "neighbours": {"Pd1": "12 Au at 2.85 to 2.89 Å [cuboctahedron]", "Pd2": "10 Au at 2.82 to 2.89 Å and 2 Pd at 2.90 Å [cuboctahedron]", "Au1": "4 Pd (2 at 2.85 and 2 at 2.86 Å) and 8 Au (4 at 2.87 and 4 at 2.89 Å) [cuboctahedron]", "Au2": "5 Pd (3 at 2.84, 1 at 2.85 and 1 at 2.88 Å) and 7 Au (1 at 2.85, 4 at 2.87 and 2 at 2.92 Å) [cuboctahedron]", "Au3": "5 Pd (1 at 2.82, 2 at 2.85 and 2 at 2.89 Å) and 7 Au (2 at 2.86, 3 at 2.87 and 2 at 2.89 Å) [cuboctahedron]", "Au4": "8 Au (1 at 2.85, 2 at 2.86 and 5 at 2.87 Å) and 4 Pd (2 at 2.88 and 2 at 2.89 Å) [cuboctahedron]"}, "lowest_mixture_of_other_formulas": [{"formula": "Pd3Au8", "space_group": "C2/m", "share_of_atoms": 0.7, "formation_energy_eV_per_atom": -0.099, "structure_is_from": "Alexandria"}, {"formula": "Pd4Au7", "space_group": "P-1", "share_of_atoms": 0.3, "formation_energy_eV_per_atom": -0.107, "structure_is_by_analogy": true}], "energy_above_that_mixture_meV_per_atom": 5}, "notes_on_the_results": {"notes": ["The relaxed crystal is itself among the listed phases, one from Alexandria.", "No lower state came from starting with parallel spins."]}, "run_times": {"relaxation_and_ground_state": ["The learned potential PET-MAD, first guess at the structure, which DFT may not use (10 atoms): 16 s on 4 vCPUs (Intel Xeon).", "r²SCAN single point, 5 runs (10 atoms): from 11 s (72 k-points, spin-polarised) to 23 s (576 k-points) on 4 vCPUs, summing to 95 s.", "r²SCAN relaxation (10 atoms, 240 k-points, 7 steps): 17 s on 4 vCPUs (AMD EPYC 9R05).", "r²SCAN relaxation (10 atoms, 576 k-points, 4 steps): 3 s on one H100 GPU.", "r²SCAN single point with band energies (10 atoms, 280 k-points, bands at 404 k-points): 63 s on 4 vCPUs (Intel Xeon Platinum 8124M).", "r²SCAN single point with density of states (10 atoms, 135 k-points, 1,080-point k-mesh for the density of states): 53 s on 4 vCPUs (AMD EPYC 7R43).", "r²SCAN+SOC single point with density of states (10 atoms, 135 k-points, 1,080-point k-mesh for the density of states): 63 s on 16 vCPUs (AMD EPYC).", "Together these used 33 vCPU-minutes and 3 s of an H100."]}}